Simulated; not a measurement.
{"material": "amorphous SiO₂/largely crystalline HfO₂ with an oxide layer of U", "family": "dipole layers between amorphous silica and largely crystalline hafnia", "design": {"dopant": "U", "codopant": null, "share": 50}, "added_cations_1e14_per_cm2": {"U": 7.26}, "method": "Learned potentials made this structure. NEP89 quenched the two films, and PET-MAD relaxed them, and then, with every mass set to 25 u, melted the middle of the stack at 5000 K, held it at 3200 K for 4.5 ps, cooled it to 1400 K in 9 ps and then to 100 K, and relaxed it. r²SCAN at 500 eV (PAW, Γ point, dipole correction) then relaxed it for up to 12 steps, towards 0.12 eV/Å. Atoms tagged 0 stayed where the potentials put them, and those tagged 2 moved as one body. The undoped stacks' and crystalline oxides' values were calculated beforehand in the DFT code, with the same PAW files. A threshold shift is the vacuum step of a blank, which is the same stack with a layer of HfO₂, less this stack's.", "check_against_measurements": "This method missed its check: for six elements, differences between mean shifts were 0.32 V off, where 0.25 was allowed and predicting no change gives 0.44. That supports a large change's direction, and not its size. The other quantities are unchecked. No measured shift was compared for U.", "limits": "There is no silicon channel, gate metal or fixed charge, and the layer was put at the interface by hand. The potentials have no explicit long-range electrostatics. PET-MAD's energies favour large dipoles more than r²SCAN's do, so it probably exaggerates differences between layers. The slab's free faces can set its gap. The melt's height is fixed by an assumed volume for each oxide, which the added thickness mostly repeats.", "note": "This is one small glass. Its step scatters from glass to glass by 0.6 to 1.2 V, depending on the layer, so only the mean of many is a prediction. A state's shares are as the DFT code divides it among the atoms, and another division would give other shares.", "zero_of_the_shifts": "The blank only adds HfO₂ to HfO₂, which should shift nothing, yet its vacuum step lies 0.26 ± 0.05 V from that of the stack with no layer, for an unknown cause. So the zero of these shifts is unsure by about that much, and those from the blank were mostly more negative than the measured ones.", "threshold_shift_of_all_cells_V": {"mean": -0.264, "standard_error": 0.067, "cells": 119, "mean_from_the_stack_with_no_layer": -0.005}, "r2SCAN": {"vacuum_step_hafnia_less_silica_eV": -1.51, "slab_gap_eV": 1.277, "highest_filled_state_shares": {"Si": 0.0, "O": 0.75, "Hf": 0.03, "U": 0.23}, "lowest_empty_state_shares": {"Si": 0.0, "O": 0.09, "Hf": 0.0, "U": 0.9}, "threshold_shift_V": 0.262, "largest_force_left_eV_per_angstrom": 0.425, "dopants": {"U": {"effective_coordination_number": 4.27, "oxygen_bond_angstrom": 1.986, "share_of_its_oxygens_on_Si": 0.18, "share_of_its_oxygens_on_Hf": 0.61}}, "Si_O_Si_bridges": 44, "oxygens_on_one_Si": 8, "O_O_bonds": 0}, "structure_from_the_learned_potentials": {"cell_angstrom": [10.5, 10.5, 31.0], "elements": "Si O O O O O O Si O Si O O Si O Si Si O O O O O O O Si O Si Si Si O Si O O Si O Si O O O Si Si O O O O O O Si Si O O O O O O Si Si O O O O O Si Si O O O O Si O Si O Si Hf O O Hf O O Hf Hf Hf O O Hf O O Hf O O O O O O Hf Hf O O Hf O O O O O O O O Hf O O Hf O O Hf Hf O O Hf O O O O O O Hf O Hf O O O Hf O O O Hf Hf Hf Hf O O O O O Hf Hf O O O O O O O U O U U O O O U O O O O U O O O O U U O O U O O O", "tags": "11101010101011101001100101010110001111101001011000011100110100110100000121111222111222112121221211121112111222122122121122212111121221212121222211111111111111111111111111111111", "positions_angstrom": [[8.293, 3.227, 11.799], [3.017, 1.18, 9.786], [9.795, 2.095, 19.678], [4.388, 4.452, 6.356], [8.83, 0.448, 18.004], [7.135, 4.186, 6.289], [5.795, 7.539, 17.899], [8.097, 5.47, 6.664], [7.654, 0.299, 14.084], [2.338, 1.19, 6.1], [6.181, 1.432, 10.074], [5.652, 2.505, 7.733], [5.446, 7.278, 9.918], [6.832, 6.464, 10.225], [9.287, 5.661, 13.262], [0.326, 8.301, 8.725], [9.37, 6.318, 11.769], [5.387, 7.601, 8.334], [7.51, 8.94, 7.267], [5.512, 0.215, 12.308], [2.87, 6.509, 12.754], [2.685, 3.723, 8.068], [7.8, 0.941, 7.857], [2.802, 5.989, 11.172], [9.202, 10.196, 5.712], [5.751, 1.652, 11.643], [0.176, 9.542, 6.043], [4.637, 8.422, 14.932], [9.549, 5.746, 5.963], [0.588, 1.956, 11.094], [2.922, 4.398, 11.241], [5.148, 8.707, 6.072], [6.307, 1.23, 8.505], [0.181, 9.492, 7.657], [2.212, 10.265, 10.296], [4.407, 2.487, 11.93], [1.331, 6.415, 10.642], [4.048, 6.554, 10.329], [7.348, 5.149, 9.421], [5.132, 10.328, 6.328], [9.875, 8.074, 9.992], [1.743, 5.409, 6.128], [5.978, 4.854, 8.57], [1.658, 2.373, 12.241], [0.517, 6.892, 7.935], [9.562, 2.283, 11.463], [3.037, 3.226, 12.366], [0.481, 6.482, 6.361], [0.49, 7.967, 5.575], [2.345, 2.781, 5.643], [3.814, 0.568, 5.783], [5.53, 8.625, 10.791], [1.759, 8.959, 9.405], [1.921, 5.684, 19.981], [2.765, 4.144, 6.498], [6.256, 7.944, 7.003], [7.86, 4.029, 10.443], [3.199, 9.686, 11.45], [8.501, 5.274, 8.24], [0.797, 0.36, 10.861], [6.557, 0.323, 5.665], [7.849, 10.387, 6.596], [4.709, 9.376, 11.961], [0.642, 8.13, 12.484], [1.267, 0.123, 5.471], [0.967, 2.738, 9.701], [5.297, 0.058, 7.954], [2.272, 2.344, 8.813], [1.971, 1.234, 7.684], [5.749, 4.013, 7.179], [7.004, 6.656, 6.384], [0.061, 7.272, 11.249], [10.032, 2.163, 25.094], [1.826, 9.317, 19.799], [1.907, 3.907, 21.822], [0.476, 5.633, 21.428], [7.201, 2.236, 19.899], [3.634, 3.912, 25.521], [2.192, 7.411, 23.999], [4.783, 5.66, 25.087], [4.598, 1.758, 17.408], [8.515, 2.056, 15.931], [4.822, 4.169, 16.873], [10.03, 5.662, 25.103], [6.032, 5.661, 23.502], [6.074, 0.41, 25.468], [0.526, 2.15, 21.398], [4.458, 5.591, 19.575], [8.883, 7.414, 25.529], [4.654, 7.293, 21.577], [8.886, 0.419, 25.529], [1.95, 0.357, 21.867], [8.884, 3.911, 25.524], [4.781, 9.158, 25.093], [0.492, 9.217, 21.422], [0.782, 9.156, 23.517], [4.335, 9.136, 19.978], [8.506, 3.997, 19.958], [8.517, 9.071, 15.893], [0.825, 3.914, 25.467], [7.166, 7.392, 21.833], [3.172, 7.529, 18.07], [9.889, 3.863, 21.541], [3.31, 9.159, 23.705], [9.652, 5.733, 19.907], [7.237, 5.627, 16.598], [3.21, 0.451, 20.152], [8.562, 2.164, 23.705], [0.826, 0.412, 25.467], [7.448, 7.413, 23.996], [9.939, 7.44, 21.69], [3.634, 7.41, 25.52], [10.033, 9.162, 25.104], [5.829, 5.574, 21.357], [8.561, 9.165, 23.718], [3.306, 5.661, 23.704], [3.067, 3.863, 20.01], [0.789, 2.162, 23.512], [3.05, 8.662, 15.335], [7.199, 0.402, 21.806], [0.78, 5.665, 23.516], [3.313, 2.16, 23.711], [6.075, 3.917, 25.468], [5.816, 2.234, 21.363], [3.635, 0.409, 25.524], [5.794, 9.15, 21.426], [3.074, 3.776, 13.877], [7.014, 2.392, 12.296], [0.487, 8.033, 15.31], [7.448, 0.414, 24.001], [1.972, 7.51, 21.818], [8.56, 5.664, 23.714], [6.074, 7.407, 25.463], [8.468, 7.378, 20.16], [7.445, 3.914, 23.996], [9.809, 2.297, 17.323], [4.781, 2.161, 25.1], [7.087, 9.143, 19.909], [6.035, 2.167, 23.517], [4.611, 3.89, 21.461], [0.824, 7.413, 25.477], [6.035, 9.157, 23.51], [2.196, 3.91, 23.995], [2.198, 0.41, 23.997], [2.432, 5.802, 15.774], [6.259, 0.642, 17.679], [9.601, 9.147, 19.902], [4.658, 8.486, 13.306], [3.348, 0.198, 18.019], [5.62, 9.458, 15.626], [8.859, 3.831, 18.06], [8.37, 0.387, 19.866], [7.122, 5.615, 19.833], [7.093, 0.548, 15.781], [3.168, 7.411, 20.029], [4.696, 0.507, 21.553], [2.631, 3.867, 18.026], [0.545, 3.31, 16.126], [1.748, 9.346, 17.338], [0.598, 8.03, 17.803], [0.312, 5.621, 13.83], [3.011, 1.981, 16.086], [4.48, 2.189, 19.526], [2.48, 3.832, 15.919], [7.145, 3.928, 21.858], [8.413, 7.501, 18.111], [9.894, 0.442, 21.619], [0.797, 0.465, 17.071], [5.15, 5.966, 17.35], [8.081, 7.302, 16.209], [8.667, 4.2, 13.028], [5.092, 6.927, 15.419], [1.66, 7.237, 14.157], [1.961, 2.1, 19.982], [8.38, 6.569, 14.257], [5.566, 1.924, 15.673]]}, "structure_after_r2SCAN": {"cell_angstrom": [10.5, 10.5, 31.0], "elements": "Si O O O O O O Si O Si O O Si O Si Si O O O O O O O Si O Si Si Si O Si O O Si O Si O O O Si Si O O O O O O Si Si O O O O O O Si Si O O O O O Si Si O O O O Si O Si O Si Hf O O Hf O O Hf Hf Hf O O Hf O O Hf O O O O O O Hf Hf O O Hf O O O O O O O O Hf O O Hf O O Hf Hf O O Hf O O O O O O Hf O Hf O O O Hf O O O Hf Hf Hf Hf O O O O O Hf Hf O O O O O O O U O U U O O O U O O O O U O O O O U U O O U O O O", "tags": "11101010101011101001100101010110001111101001011000011100110100110100000121111222111222112121221211121112111222122122121122212111121221212121222211111111111111111111111111111111", "positions_angstrom": [[8.31, 3.286, 11.852], [3.008, 1.169, 9.806], [9.892, 2.038, 19.577], [4.388, 4.452, 6.356], [8.68, 0.386, 17.991], [7.135, 4.186, 6.289], [5.808, 7.111, 17.776], [8.097, 5.47, 6.664], [7.479, 0.1, 13.978], [2.338, 1.19, 6.1], [6.218, 1.443, 10.076], [5.652, 2.505, 7.733], [5.463, 7.297, 9.913], [6.84, 6.472, 10.221], [9.293, 5.744, 13.232], [0.326, 8.301, 8.725], [9.415, 6.236, 11.685], [5.387, 7.601, 8.334], [7.51, 8.94, 7.267], [5.455, 0.251, 12.28], [2.86, 6.574, 12.695], [2.685, 3.723, 8.068], [7.8, 0.941, 7.857], [2.804, 6.025, 11.121], [9.202, 10.196, 5.712], [5.79, 1.671, 11.633], [0.176, 9.542, 6.043], [4.744, 8.137, 14.943], [9.549, 5.746, 5.963], [0.638, 2.007, 11.152], [2.918, 4.438, 11.194], [5.148, 8.707, 6.072], [6.307, 1.23, 8.505], [0.181, 9.492, 7.657], [2.204, 10.273, 10.349], [4.487, 2.585, 11.882], [1.344, 6.442, 10.569], [4.06, 6.578, 10.307], [7.349, 5.149, 9.422], [5.132, 10.328, 6.328], [9.835, 8.072, 9.958], [1.743, 5.409, 6.128], [5.978, 4.854, 8.57], [1.739, 2.43, 12.285], [0.517, 6.892, 7.935], [9.64, 2.407, 11.574], [3.118, 3.296, 12.329], [0.481, 6.482, 6.361], [0.49, 7.967, 5.575], [2.345, 2.781, 5.643], [3.814, 0.568, 5.783], [5.535, 8.633, 10.807], [1.726, 8.982, 9.45], [2.06, 5.515, 19.788], [2.765, 4.144, 6.498], [6.256, 7.944, 7.003], [7.856, 4.048, 10.481], [3.182, 9.64, 11.502], [8.501, 5.274, 8.24], [0.821, 0.401, 10.965], [6.557, 0.323, 5.665], [7.849, 10.387, 6.596], [4.716, 9.367, 11.989], [0.597, 8.126, 12.417], [1.267, 0.123, 5.471], [0.989, 2.746, 9.734], [5.297, 0.058, 7.954], [2.272, 2.344, 8.813], [1.971, 1.234, 7.684], [5.749, 4.013, 7.179], [7.004, 6.656, 6.384], [0.046, 7.247, 11.17], [10.151, 2.036, 24.969], [1.932, 9.202, 19.637], [2.052, 3.784, 21.689], [0.63, 5.505, 21.274], [7.311, 2.049, 19.887], [3.754, 3.785, 25.396], [2.311, 7.283, 23.874], [4.902, 5.533, 24.962], [4.404, 1.806, 17.117], [8.531, 1.891, 15.738], [5.364, 3.796, 16.368], [10.15, 5.535, 24.978], [6.151, 5.534, 23.377], [6.193, 0.283, 25.343], [0.684, 2.078, 21.264], [4.605, 5.456, 19.49], [9.002, 7.286, 25.404], [4.738, 7.197, 21.426], [9.005, 0.292, 25.404], [2.069, 0.252, 21.712], [9.003, 3.784, 25.399], [4.9, 9.031, 24.968], [0.635, 9.066, 21.291], [0.901, 9.028, 23.392], [4.482, 9.053, 19.79], [8.577, 3.865, 19.929], [8.631, 9.225, 15.974], [0.944, 3.787, 25.342], [7.269, 7.264, 21.7], [3.111, 7.493, 17.965], [10.027, 3.751, 21.478], [3.429, 9.032, 23.58], [9.774, 5.562, 19.771], [7.406, 5.656, 16.286], [3.338, 0.346, 20.033], [8.681, 2.036, 23.58], [0.945, 0.285, 25.342], [7.567, 7.285, 23.871], [10.058, 7.305, 21.532], [3.753, 7.283, 25.395], [10.152, 9.035, 24.979], [5.95, 5.465, 21.244], [8.68, 9.037, 23.593], [3.425, 5.534, 23.579], [3.273, 3.739, 19.878], [0.908, 2.034, 23.387], [3.215, 8.595, 15.383], [7.296, 0.239, 21.726], [0.899, 5.538, 23.39], [3.432, 2.032, 23.586], [6.194, 3.79, 25.343], [5.884, 2.075, 21.266], [3.754, 0.281, 25.399], [5.906, 9.03, 21.296], [3.177, 3.918, 13.819], [7.07, 2.37, 12.316], [0.632, 8.468, 15.102], [7.568, 0.286, 23.876], [2.083, 7.362, 21.642], [8.679, 5.536, 23.589], [6.193, 7.28, 25.338], [8.589, 7.242, 20.005], [7.564, 3.787, 23.87], [9.65, 2.201, 17.259], [4.9, 2.034, 24.975], [7.215, 9.025, 19.796], [6.154, 2.04, 23.392], [4.727, 3.769, 21.365], [0.944, 7.286, 25.352], [6.154, 9.03, 23.385], [2.316, 3.783, 23.87], [2.317, 0.282, 23.872], [2.167, 5.853, 15.728], [6.229, 0.962, 17.442], [9.748, 9.039, 19.776], [4.73, 8.462, 13.336], [3.305, 0.191, 17.827], [6.046, 8.811, 15.635], [8.546, 3.61, 17.999], [8.526, 0.269, 19.878], [7.236, 5.514, 19.724], [6.958, 0.495, 15.63], [3.346, 7.273, 19.838], [4.79, 0.341, 21.486], [3.352, 3.729, 17.774], [0.464, 3.523, 16.478], [1.729, 9.337, 17.272], [0.587, 7.983, 17.567], [0.323, 5.719, 13.835], [2.64, 2.13, 15.818], [4.577, 2.001, 19.498], [2.249, 3.945, 15.725], [7.26, 3.82, 21.724], [8.544, 7.382, 17.979], [10.02, 0.331, 21.504], [0.685, 0.449, 17.177], [5.455, 5.467, 17.144], [8.011, 7.495, 16.088], [8.606, 4.291, 13.093], [4.857, 6.547, 15.342], [1.682, 7.397, 14.063], [2.072, 2.028, 19.793], [8.489, 6.825, 14.126], [5.019, 1.241, 15.299]]}, "run_times": ["melt and quench of 2 cells with the learned potential PET-MAD, 64 runs (176 atoms): 2,322 to 5,152 s each on 4 vCPUs (AMD EPYC, Intel Xeon).", "r²SCAN relaxation, 127 runs (176 atoms): 468 to 9,899 s each on 16 vCPUs (AMD EPYC, Intel Xeon).", "HSE06 single point, 4 runs (176 atoms): 691 to 1,403 s each on 16 vCPUs (AMD EPYC, Intel Xeon)."]}